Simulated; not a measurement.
{"formula": "Sc6Ge2P3Se", "space_group": "C2/m", "property": "orbital make-up of the electronic states", "method": {"name": "r²SCAN, with Löwdin's projections of the states", "program": "our DFT code", "known_error": "In our tests on 61 crystals, our DFT code and VASP agreed within 0.05 eV on a centre and 1 point on a share nine times in ten, but another choice of orbitals often changes a share by 10 to 60% of itself, and typically moves a centre by 0.1 eV, or by 0.3 for an early metal's d and 0.7 for a metal's p."}, "notes": ["Our DFT code projects the states on free atoms' orbitals, made orthogonal by Löwdin's method, and our own script averages over energy, so counts and shares are approximate.", "A shell's centre is the mean energy of the middle 80% of its filled states, over all its element's atoms, and its marks are the means around their 10% and 90% points. Its count includes its share of the bonds, so a formally empty shell has one too.", "Energies are from the Fermi level, and states are counted down to −17 eV. A shell may have gaps between its marks, so its centre is a mean and needn't be a level. Weight in a distant band can pull a mark far out, and the centre too.", "Densities of states are of both spins, and are converged to about 5%, except beside narrow peaks and in dips. Those at the Fermi level are averaged over about 0.1 eV, so beside a steep edge they take in its tail.", "The rest of the states lies in shells that aren't named, such as most elements' outer s, or in no orbital, as between the atoms. Most metals' empty p shells aren't projected on, so their neighbours' counts and shares take in part of that weight.", "The d shell of Sc is wide enough to take in part of the neighbours' states, so its weight in the filled states and at the Fermi level can be too high.", "These states are calculated without spin–orbit coupling, which would split Se 4p."], "values": {"filled_shells": {"Sc 3d": {"electrons_per_atom": 1.8, "centre_eV": -2.34, "lower_mark_eV": null, "upper_mark_eV": -0.5}, "Ge 4s": {"electrons_per_atom": 1.5, "centre_eV": -7.99, "lower_mark_eV": -8.6, "upper_mark_eV": -6.2}, "Ge 4p": {"electrons_per_atom": 3.2, "centre_eV": -1.52, "lower_mark_eV": -3.7, "upper_mark_eV": -0.4}, "P 3p": {"electrons_per_atom": 4.1, "centre_eV": -2.76, "lower_mark_eV": -4.2, "upper_mark_eV": -1.5}, "Se 4p": {"electrons_per_atom": 4.7, "centre_eV": -4.13, "lower_mark_eV": -5.1, "upper_mark_eV": -2.5}}, "states_at_the_fermi_level_per_eV_per_atom": 0.26, "mean_states_per_eV_per_atom_in_ranges_from_the_fermi_level": {"−1.5 to 0 eV": 0.47, "−0.3 to 0 eV": 0.32, "0 to 0.3 eV": 0.25, "0 to 1.5 eV": 0.31}, "shares_at_the_fermi_level_percent": {"Sc 3d": 53, "Ge 4p": 33, "P 3p": 8, "Se 4p": 2, "the rest": 3}, "states_at_the_fermi_level_per_eV_per_atom_of_its_element": {"Sc 3d": 0.28, "Ge 4s": 0.003, "Ge 4p": 0.53, "P 3p": 0.086, "Se 4p": 0.064}}, "structure": {"cell": {"a": 16.755, "b": 3.738, "c": 7.8, "beta": 103.99}, "sites": [["Sc", "4i", 0.1641, 0, 0.094], ["Sc", "4i", 0.1701, 0, 0.5771], ["Sc", "4i", 0.4995, 0, 0.7617], ["Ge", "4i", 0.3327, 0, 0.1654], ["P", "2a", 0, 0, 0], ["P", "4i", 0.3355, 0, 0.6646], ["Se", "2c", 0, 0, 0.5]], "relaxed_in": "r²SCAN", "starting_structure": "a calculated one from the Alexandria database"}, "ground_state": {"method": "r²SCAN", "program": "our DFT code", "energy_above_hull_meV_per_atom": 70, "magnetic_order": "none"}, "notes_on_the_results": {"notes": ["Part of Sc 3d lies far down, among the s bands, which pull its lower mark down to −7.1 eV, so that isn't given as a value.", "Within 1.5 eV of the Fermi level the density of states, per eV and atom and averaged over about 0.1 eV, is highest (0.68) at −1.00 eV. Within 1.5 eV of the Fermi level it is lowest (0.20) at +0.45 eV."]}, "run_times": {"this_property": ["Our DFT code, r²SCAN single point with density of states (12 atoms, 500 k-points, 2,916-point k-mesh for the density of states): 1.9 min on 16 vCPUs (Intel Xeon)."]}}